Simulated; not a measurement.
{"formula": "Ca2ZnRhO6", "space_group": "P2_1/c", "property": "altermagnetism and spin splitting", "method": {"name": "r²SCAN", "program": "dft", "known_error": "Its classing of a given order agreed with a second analysis for all 137 antiferromagnets in our tests, so it is as sure as the calculated order and structure."}, "notes": ["These values belong to the calculated collinear order, which may well not be the real one, and another order would have others.", "The remaining notes are on the crystal's structure and ground state.", "r²SCAN can choose the wrong magnetic order, or give one to a crystal that really has none."], "caution": "The crystal's structure or ground state is in some doubt; see the notes after the results.", "structure": {"cell": {"a": 5.368, "b": 5.578, "c": 9.321, "beta": 125.13}, "sites": [["Ca", "4e", 0.2342, 0.0614, 0.7487], ["Zn", "2a", 0, 0, 0], ["Rh", "2d", 0.5, 0, 0.5], ["O", "4e", 0.1618, 0.1919, 0.4534], ["O", "4e", 0.2613, 0.7124, 0.4489], ["O", "4e", 0.3515, 0.0286, 0.2568]], "relaxed_in": "r²SCAN", "starting_structure": "a calculated one from the Alexandria database"}, "values": {"is_altermagnet": false, "largest_spin_moment_within_a_sphere_μB": 1.22, "best_other_order_less_best_altermagnet_meV_per_magnetic_atom": -2.9}, "ground_state": {"method": "r²SCAN", "program": "dft", "energy_above_hull_meV_per_atom": 44, "magnetic_order": "antiferromagnetic"}, "notes_on_the_results": {"notes": ["In the calculated order, spins are opposed in all of the Rh–Rh pairs at 5.37 Å and in half at 5.43 Å. The real crystal's pattern can be another.", "It isn't an altermagnet, since a translation takes one spin's atoms to the other's, which makes the two spins' bands the same at every k-point. Of the orders that were searched, the best altermagnet lies 2.9 meV per Rh higher. That compares the best order of each sort on the structure and k-points of the search's rougher runs, and so leaves out what each gains by relaxing.", "The remaining notes are on the crystal's structure and ground state.", "Without a U, the gap in r²SCAN of a compound with moments on an open d shell can be several times too narrow.", "The ground state leaves out spin–orbit coupling, which is strong on Rh, and can change or remove the moments, and with them the order and any gap."]}}